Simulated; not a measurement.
{"material": "I4/m Hf₅Te₄(110) on P6₃/mmc Ho(10-10)", "family": "joints between two conductors", "design": {"substrate": "Ho", "film": "Hf5Te4", "fit": 1}, "method": "One abrupt interface between two stoichiometric slabs in vacuum, at 0 K, with the film strained to the substrate. Indices are on the axes of each space group's standard setting. Each crystal was relaxed beforehand in r²SCAN+rVV10 in VASP. The learned potential PET-MAD ranked its faces and endings, and with D3 chose the arrangement, and but for magnetic metals and some other magnets set the film's thinning and inner displacements and each slab's far face, which DFT holds as they are. r²SCAN+rVV10 in our DFT code (PAW, 480 eV, dipole correction) relaxed up to 6 Å on each side of the interface, and the same atoms of each slab alone, for up to three pairs of endings. The values are those of the pair with the highest work of separation less the cost of its two cuts, which is the potential's less what the bare slabs gain in DFT.", "check_against_measurements": {"summary": "The works were compared with published values for 30 pairs. The 6 pairs of solid elements, whose values rest on estimated surface energies, were 0.27 J/m² off (root mean square), but the 24 of a metal on a carbide, nitride or boride, mostly measured as liquid drops and then raised by 28% (the median by which the solid metals' calculated surface energies exceed their liquids' measured surface tensions), were 1.3 J/m² too high on average, and their differences hardly beat predicting none (1.15 against 1.26 J/m²). The work functions of 41 faces, nearly all of elements, were 0.31 eV off, and 0.11 eV too low on average. Works between other compounds, and the distance, are unchecked. About a fifth of the library was added after this comparison: most of its magnets, ordered alloys and semimetals, every crystal of over 24 atoms, and those with Pr, Nd or a noble gas.", "properties": {"work of separation": {"bar": "missed, with an error in a change of 1.18 J/m², against a bar of 0.45 and 1.44 for predicting no change", "least_change_taken_as_resolved": "1.45 J/m²"}, "contact potential": {"bar": "missed, with an error in a change of 0.41 eV, against a bar of 0.30 and 0.82 for predicting no change", "least_change_taken_as_resolved": "0.45 eV"}}}, "known_limit": "Where our DFT code holds a lanthanide's 4f shell in the core, it uses pslibrary's PAW files with an added f projector. That projector was set by agreement with VASP, so a repeat in VASP isn't wholly independent.", "warnings": ["The 4f electrons of Ho are held in the core, as for a trivalent atom, by pslibrary's PAW files with an added f projector that was set by agreement with VASP.", "Nothing tests how far the two crystals would react in time, or whether this interface could be grown. Other faces, endings or oxygen contents can give very different values."], "substrate": {"formula": "Ho", "space_group": "P6_3/mmc", "lattice_lengths_A": [3.595, 3.595, 5.544], "face": "(10-10)", "cells_in_the_ending": 1, "outer_planes_before_relaxing": "Ho, Ho at 1.0 Å", "bare_work_function_eV": 3.52}, "film": {"formula": "Hf5Te4", "space_group": "I4/m", "lattice_lengths_A": [10.664, 10.664, 3.773], "face": "(110)", "cells_in_the_ending": 1, "outer_planes_before_relaxing": "HfTe, Te at 0.8 Å, Hf at 2.1 Å, Hf at 2.5 Å", "on_the_relaxed_bare_face": "each element's outermost atom lies at a depth of 0.0 Å for Te and 0.4 Å for Hf", "note": "The lattice lengths are the unstrained crystal's, and the bare levels the strained film's.", "bare_work_function_eV": 3.45}, "fit": "3 cells of Hf₅Te₄(110) on 4 of Ho(10-10), with [1-1-3] along [2-42-3], in 79.7 Å² and 86 atoms; the film is strained by −2.1% and −4.7% in the plane and +2.7% along its normal", "values": {"work_of_separation_J_per_m2": 1.84, "shortest_distance_across_A": 3.01, "contact_potential_eV": -0.07}, "standard_errors": {}, "definitions": {"work_of_separation_J_per_m2": "The energy to part the interface into two relaxed slabs, with the film still strained.", "shortest_distance_across_A": "The shortest distance between an atom of the substrate and one of the film.", "contact_potential_eV": "The film's work function less the substrate's, on the bare faces that join."}, "search": ["the learned potential PET-MAD, with D3's dispersion, relaxed 32 placings, and has a work of separation of 1.93 J/m² for this one", "Ho ends, before relaxing and in one cell of its face, in Ho, Ho at 1.0 Å", "Hf₅Te₄ ends, before relaxing and in one cell of its face, in HfTe, Te at 0.8 Å, Hf at 2.1 Å, Hf at 2.5 Å", "the potential has no spin, and was given Y in place of Ho"], "other_endings": [], "bonding": "shortest distance across 3.01 Å (Hf–Ho, the film's atom first); contacts within 1.17 times their covalent radii and 0.7 Å of both atoms' shortest: Hf–Ho 10.0 per nm² at 3.01–3.68 Å, Te–Ho 15.1 per nm² at 3.03–3.41 Å", "structure": {"cell_A": [[7.189, 5.544, 0.0], [-7.189, 5.544, 0.0], [0.0, 0.0, 40.32]], "symbols": "Ho Ho Ho Ho Ho Ho Ho Ho Ho Ho Ho Ho Ho Ho Ho Ho Ho Ho Ho Ho Ho Ho Ho Ho Ho Ho Ho Ho Ho Ho Ho Ho Te Hf Te Hf Hf Hf Te Hf Te Te Hf Te Hf Hf Hf Te Hf Te Te Hf Te Hf Hf Hf Te Hf Te Te Hf Te Hf Hf Hf Te Hf Te Te Hf Te Hf Hf Hf Te Hf Te Te Hf Te Hf Hf Hf Te Hf Te", "substrate_atoms": 32, "positions_from_the_learned_potential_A": [[5.38, 4.16, 7.38], [-3.61, 6.92, 8.5], [-0.01, 9.7, 10.48], [-1.8, 6.93, 11.57], [5.39, 4.16, 13.73], [-3.67, 7.06, 14.76], [-0.36, 9.7, 16.94], [-1.78, 6.63, 17.41], [1.79, 4.16, 7.38], [-0.01, 1.38, 8.5], [3.59, 4.16, 10.48], [1.79, 1.38, 11.57], [1.77, 4.16, 13.64], [0.08, 1.38, 14.79], [3.59, 4.16, 17.35], [-5.27, 6.44, 18.11], [1.79, 9.7, 7.38], [-0.01, 6.92, 8.5], [-3.6, 4.16, 10.48], [1.79, 6.93, 11.57], [1.78, 9.7, 13.69], [0.09, 6.94, 14.79], [-3.53, 4.16, 16.53], [1.92, 7.42, 18.1], [-1.81, 4.16, 7.38], [3.58, 6.92, 8.5], [-0.01, 4.16, 10.48], [5.39, 6.93, 11.57], [-1.78, 4.16, 13.74], [3.52, 6.8, 14.76], [0.32, 4.16, 17.08], [-1.77, 1.71, 17.41], [-3.4, 7.85, 32.94], [-1.31, 2.31, 32.54], [-6.41, 6.0, 32.22], [-4.0, 6.0, 30.73], [-1.68, 4.15, 30.27], [0.64, 2.31, 29.93], [-4.09, 7.84, 28.5], [-2.09, 6.01, 27.75], [0.08, 0.46, 27.71], [-3.42, 6.01, 25.18], [5.94, 6.01, 25.14], [0.77, 2.31, 24.45], [-3.97, 7.91, 23.0], [-1.64, 2.3, 22.6], [-6.51, 6.05, 22.16], [-4.0, 6.06, 20.82], [-2.01, 8.05, 20.08], [-0.01, 2.38, 19.96], [-3.4, 4.15, 32.94], [-1.31, 9.7, 32.54], [0.78, 7.85, 32.22], [3.19, 7.85, 30.73], [5.51, 6.0, 30.27], [0.64, 9.7, 29.93], [-4.09, 4.15, 28.5], [-2.09, 2.31, 27.75], [0.08, 7.85, 27.71], [3.77, 7.86, 25.18], [-1.25, 7.86, 25.14], [0.77, 9.71, 24.4], [-3.95, 4.16, 23.0], [-1.64, 9.71, 22.58], [0.67, 7.82, 22.16], [3.19, 7.81, 20.82], [-2.24, 4.16, 19.71], [0.33, 9.71, 19.97], [3.79, 6.0, 32.94], [-1.31, 6.0, 32.54], [0.78, 4.15, 32.22], [3.19, 4.15, 30.73], [-1.68, 7.85, 30.27], [0.64, 6.0, 29.93], [3.1, 6.0, 28.5], [5.1, 4.16, 27.75], [0.08, 4.16, 27.71], [3.77, 4.17, 25.18], [-1.25, 4.16, 25.14], [0.77, 6.01, 24.45], [3.22, 5.97, 23.0], [-1.64, 6.02, 22.6], [0.63, 4.16, 22.22], [2.99, 4.16, 20.63], [5.19, 5.82, 20.08], [-0.01, 5.95, 19.97]], "relaxed_positions_A": [[5.38, 4.16, 7.38], [-3.61, 6.92, 8.5], [-0.01, 9.7, 10.48], [-1.8, 6.93, 11.57], [5.41, 4.16, 13.67], [-3.66, 7.08, 14.7], [-0.31, 9.7, 16.76], [-1.8, 6.62, 17.31], [1.79, 4.16, 7.38], [-0.01, 1.38, 8.5], [3.59, 4.16, 10.48], [1.79, 1.38, 11.57], [1.77, 4.16, 13.61], [0.08, 1.37, 14.68], [3.61, 4.16, 17.24], [-5.27, 6.44, 17.96], [1.79, 9.7, 7.38], [-0.01, 6.92, 8.5], [-3.6, 4.16, 10.48], [1.79, 6.93, 11.57], [1.8, 9.7, 13.69], [0.08, 6.94, 14.68], [-3.51, 4.16, 16.45], [1.92, 7.42, 17.96], [-1.81, 4.16, 7.38], [3.58, 6.92, 8.5], [-0.01, 4.16, 10.48], [5.39, 6.93, 11.57], [-1.76, 4.16, 13.69], [3.53, 6.77, 14.7], [0.26, 4.16, 16.93], [-1.8, 1.7, 17.31], [-3.42, 7.85, 32.82], [-1.33, 2.3, 32.42], [-6.43, 6.0, 32.1], [-4.01, 6.0, 30.62], [-1.69, 4.15, 30.15], [0.62, 2.31, 29.81], [-4.11, 7.84, 28.38], [-2.11, 6.0, 27.64], [0.06, 0.46, 27.59], [-3.44, 6.01, 25.06], [5.92, 6.01, 25.02], [0.75, 2.31, 24.32], [-4.0, 7.89, 22.87], [-1.66, 2.29, 22.46], [-6.52, 6.04, 22.05], [-4.01, 6.06, 20.68], [-2.04, 8.06, 19.95], [-0.02, 2.37, 19.82], [-3.42, 4.15, 32.82], [-1.33, 9.7, 32.42], [0.76, 7.85, 32.1], [3.17, 7.85, 30.62], [5.5, 6.0, 30.15], [0.62, 9.7, 29.81], [-4.11, 4.15, 28.38], [-2.11, 2.31, 27.64], [0.06, 7.85, 27.59], [3.75, 7.86, 25.06], [-1.27, 7.86, 25.02], [0.76, 9.7, 24.28], [-3.95, 4.16, 22.87], [-1.66, 9.71, 22.46], [0.67, 7.82, 22.05], [3.18, 7.8, 20.68], [-2.23, 4.16, 19.64], [0.3, 9.7, 19.83], [3.77, 6.0, 32.82], [-1.33, 6.0, 32.42], [0.76, 4.15, 32.1], [3.17, 4.15, 30.62], [-1.69, 7.85, 30.15], [0.62, 6.0, 29.81], [3.08, 5.99, 28.38], [5.08, 4.16, 27.64], [0.06, 4.15, 27.59], [3.75, 4.16, 25.06], [-1.27, 4.16, 25.02], [0.75, 6.01, 24.32], [3.19, 5.98, 22.87], [-1.66, 6.04, 22.46], [0.61, 4.16, 22.09], [2.98, 4.16, 20.58], [5.15, 5.81, 19.95], [-0.02, 5.96, 19.82]], "largest_force_eV_per_A": 0.036}, "run_times": ["structure search with the learned potential PET-MAD and D3 (86 atoms): 247 s on 16 vCPUs (AMD EPYC).", "r²SCAN+rVV10 relaxation of a slab in our DFT code, 3 runs (32 to 86 atoms): 39 to 241 s each on 16 vCPUs (AMD EPYC).", "r²SCAN+rVV10 single point of a slab in our DFT code, 3 runs (32 to 86 atoms): 17 to 446 s each on 16 vCPUs (AMD EPYC)."]}